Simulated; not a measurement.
{"formula": "MgGeAs2", "space_group": "I-42d", "property": "band gap under pressure", "method": {"name": "r²SCAN, from cells of slightly less and more volume with the shape and atoms relaxed, at 0 K", "program": "dft", "known_error": "In our tests of r²SCAN on nine mostly stiff crystals without moments, the gap's dE/d ln V was on average 1.0 eV from the measured one and its dE/dP 7 meV per GPa, though a soft crystal's error per GPa can be many times that."}, "notes": ["The remaining notes are on the crystal's structure and ground state.", "The gap in r²SCAN is typically 20 to 30% too narrow, by our tests."], "structure": {"cell": {"a": 5.963, "c": 11.097}, "sites": [["Mg", "4a", 0, 0, 0], ["Ge", "4b", 0, 0, 0.5], ["As", "8d", 0.2753, 0.25, 0.125]], "relaxed_in": "r²SCAN", "starting_structure": "a calculated one from the Materials Project"}, "values": {"gap_slope_with_pressure_meV_per_GPa": 101, "gap_slope_with_log_volume_eV": -5.98, "least_direct_gap_slope_with_log_volume_eV": -5.98, "hydrostatic_bulk_modulus_GPa": 59.4}, "ground_state": {"method": "r²SCAN", "program": "dft", "energy_above_hull_meV_per_atom": 8, "band_gap_eV": 1.22, "magnetic_order": "none"}, "notes_on_the_results": {"notes": ["With 2% less and more volume (steps of 0.02 in ln V), and the shape and atoms relaxed, the pressure changes by +1.24 and −1.14 GPa, which is a bulk modulus of 59.4 GPa. Each 1% of volume changes a by 0.28% and c by 0.43%.", "The r²SCAN gap changes by +121 meV when squeezed and by −118 meV when stretched, so dE/d ln V is −5.98 eV and dE/dP is 100.7 meV per GPa.", "The gap stays direct, so the least direct gap has nearly the same slope."]}, "run_times": {"this_property": ["r²SCAN relaxation in a fixed cell, 7 runs (8 atoms, 200 k-points): from 18 s (1 step) to 28 s (3 steps) on 4 vCPUs (AMD EPYC), summing to 2.5 min.", "r²SCAN single point with band energies, 3 runs (8 atoms, 75 k-points, bands at 37 k-points): 14 s each on 4 vCPUs (AMD EPYC), summing to 42 s.", "Together these used 13 vCPU-minutes."]}}